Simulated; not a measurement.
{"formula": "TlNbF6", "space_group": "R-3", "property": "electric field gradients and quadrupole couplings", "method": {"name": "r²SCAN", "program": "dft", "known_error": "In our tests on 74 crystals, 83 quadrupole couplings of various elements lay typically 10% from the measured ones, and within 25% four times in five, though small ones can be far off."}, "notes": ["The gradients are for atoms at rest. Vzz is the tensor's principal value of largest size. A coupling is the size of eQVzz/h, for the isotope's tabulated quadrupole moment Q (Stone, IAEA, INDC(NDS)-0833, 2021).", "Spin–orbit coupling is left out, which can move the gradients at and beside Tl. In our tests it moved some heavy elements' by next to nothing, and Bi's in Bi₂Se₃ by over half.", "We haven't compared a gradient at Tl with measurement, so the known error doesn't cover it.", "The remaining notes are on the crystal's structure and ground state.", "The gap of a halide in r²SCAN is typically 25 to 35% too narrow, by our tests."], "caution": "The crystal's structure or ground state is in some doubt; see the notes after the results.", "values": {"sites": {"Tl": {"Vzz_1e21_V_per_m2": -2.56, "asymmetry": 0.0}, "Nb": {"Vzz_1e21_V_per_m2": -1.22, "asymmetry": 0.0, "Vzz_axis": "along c", "isotope": "93Nb", "quadrupole_coupling_size_MHz": 9.45, "highest_NQR_line_MHz": 1.57}, "F": {"Vzz_1e21_V_per_m2": 3.51, "asymmetry": 0.17}}}, "structure": {"cell": {"a": 5.557, "c": 17.285}, "sites": [["Tl", "3a", 0, 0, 0], ["Nb", "3b", 0, 0, 0.5], ["F", "18f", -0.039, 0.2572, 0.5643]], "relaxed_in": "r²SCAN", "starting_structure": "a calculated one, made by putting other elements into a structure from the Materials Project or the Crystallography Open Database and relaxing it with the learned potential PET-OMat"}, "ground_state": {"method": "r²SCAN", "program": "dft", "energy_above_hull_meV_per_atom": 27, "magnetic_order": "none"}, "notes_on_the_results": {"notes": ["By Löwdin's projections, Nb's d orbitals hold 2.66 electrons, and dxy + dx²−y² − (dxz + dyz)/2 − dz² is −0.02, with z along the axis of Vzz. These counts move charge from anions to cations, so they compare only between sites with like neighbours, and to about 0.03 electron. A positive imbalance makes Vzz more positive, but uneven p orbitals, which aren't counted, often outweigh it.", "The remaining notes are on the crystal's structure and ground state.", "The crystal's relaxation moved far from the starting structure.", "The crystal lies 27 meV per atom above another structure of this formula, one from our own calculations in space group R-3 too but with its atoms arranged differently."]}, "run_times": {"this_property": ["r²SCAN single point with electric field gradients (8 atoms, 245 k-points): 5 s on 4 vCPUs (Intel Xeon).", "r²SCAN single point (8 atoms, 245 k-points): 7 s on 4 vCPUs (Intel Xeon).", "Together these used 48 vCPU-seconds."]}}